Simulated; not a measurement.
{"title": "On fluorinated rutile SnO₂(110), with 9.3 F per nm², one Sn atom takes 3 HCOO in exchange for the surface's halide", "sort": "ligand exchange", "process": "A model of a step in thermal atomic layer etching. Materials and reagents are varied systematically, so this pair needn't be a known or workable etch.", "surface": "fluorinated rutile SnO₂(110), with 9.3 F per nm². The reacting atom is one of the top Sn atoms, chosen for its bonds to F. It starts with 5 O and 1 F as neighbours, of which 1 F is terminal.", "notation": "Each energy is that of its equation's right side less the left, so it's negative where energy is released. What isn't in square brackets is a gas.", "series": [{"series": "On fluorides and fluorinated surfaces, a metal atom takes 3 HCOO in exchange for the surface's halide", "what_changes": "the surface", "here": "fluorinated rutile SnO₂(110), with 9.3 F per nm²"}, {"series": "On fluorinated rutile SnO₂(110), with 9.3 F per nm², one Sn atom takes 3 of an anionic ligand in exchange for the surface's halide", "what_changes": "the ligand", "here": "HCOO"}, {"series": "On fluorinated rutile SnO₂(110), with 9.3 F per nm², one Sn atom takes one HCOO after another", "what_changes": "their number", "here": 3}], "method": {"slab": "The slab was cut from the bulk crystal, with 4 trilayers, of which the lowest 2 are held. Some of the top layer's O were each exchanged for two F, at places that were sought with the learned potential PET-MAD and ranked in r²SCAN+rVV10. Its back has the same ending, which is held too. For this record DFT relaxed all but the 78 held atoms of the slab's 156 (Sn₄₈O₈₄F₂₄), in a periodic cell of 11.71 by 11.71 Å at 70° (1.29 nm²) that is 35 Å high.", "dft": "Plane-wave PAW DFT in our DFT code, with a cutoff of 570 eV (around which the plane waves fade out), the Γ point alone, Gaussian smearing of 0.02 eV and a dipole correction. Each gas is one molecule in a box, at the same cutoff. Structures were converged on r²SCAN+rVV10's own forces, to 0.03 eV/Å unless a doubt says otherwise, by our optimiser, in which a learned potential only chooses the next point. Each energy is then a single point with a search for lower electronic states, magnetic ones included. The values in HSE06-D3(BJ), rev-vdW-DF2, RPBE and ωB97M-V are such single points on r²SCAN+rVV10's structures, and not those methods' own minima or saddles. RPBE has no dispersion term, so can put a state that dispersion binds, as it does a large adsorbed molecule, far too high.", "search": "Each changed surface was searched with the potential PET-MAD-S 1.6, learned from r²SCAN without spin, with D3(BJ) added, in 432 to 768 relaxations from random starts, short hot dynamics, ligands placed anew and hops of anions. Only forms in which every ligand is whole and bonded to the reacting atom, and no other metal atom has moved by over 1.6 Å, were counted. Those counts include a deeper search, from new starts and with more moves of anions, for the surface with 2 HCOO on its Sn atom and 2 F fewer, the surface with 3 HCOO on its Sn atom and 3 F fewer and the surface without its Sn atom and 4 F. For the surface with 2 HCOO on its Sn atom and 2 F fewer, DFT also relaxed a form that was found from another start. The vacancy was also searched without the limit on moves, which gained 0.1 eV at most. More starts were then made from these states' forms and their relatives' (with other ligands, or more or fewer, on this slab or a like one), and most were first relaxed and ranked with a second learned potential. Such a start led DFT to the given form of [the surface with 2 HCOO on its Sn atom and 2 F fewer]. This record's counts and times leave out that ranking, and the starts that weren't kept. Molecules' shapes and spins were searched with the learned potential OrbMol-v2. DFT relaxed the lowest one or few of each, and its own lowest is given. A lower form may exist."}, "known_errors": ["This sort missed our check against the temperatures at which chlorosilanes and TiCl₄ begin to etch fluoride powders, which tests only an order. Over 17 cases, the energy of an atom's whole removal from one flat face in r²SCAN+rVV10 put 28 of 38 like pairs (74%) in the measured order, where the mark was 75% and chance gives 50%. Those cases rest on seven slabs, and no other ligand or sort of surface was tested.", "A search with twice the effort and another seed led DFT to a form of one of the changed surfaces over 0.1 eV lower in 11 of 46 repeated cases (by up to 1.33 eV). Those repeats were made without any deeper search. On halides, slabs with 1.5 to 2.1 times the atoms changed 12 cases' energies by 0.076 eV on average (2.1% of their mean size), and by at most 0.22. VASP, on the same structures and where it found the same total moments, changed 26 cases' energies by 0.035 eV on average (1.3% of their mean size), and by at most 0.18. A finer k-mesh changed 24 cases' energies by 0.007 eV on average (0.2% of their mean size), and by at most 0.08.", "With two or more ligands on the atom, one search alone can miss a far lower form. ", "Molecules and crystals passed our check of the changes between like cases, against measured or tabulated enthalpies, which include the vibrations that these energies lack. r²SCAN+rVV10's mean errors, with their shares of the enthalpies' mean size, were 0.17 eV (5%) for 19 sublimations of halides, 0.10 eV (9%) for 13 gaseous dimers and adducts, 0.31 eV (33%) for 9 gas reactions that each exchange two to four F for Cl (half of it from InF₃ alone) and 0.33 eV (35%) for 4 reactions that form gaseous acetylacetonates. In the first two groups its values mostly lie above the enthalpies. On r²SCAN+rVV10's structures the four shares were 4, 8, 50 and 52% in HSE06-D3(BJ); 11, 10, 39 and 46% in rev-vdW-DF2; 43, 42, 41 and 53% in RPBE; 4, 5, 35 and 24% in ωB97M-V.", "Energies are electronic ones, extrapolated to no smearing, with no zero-point, thermal or entropy terms and no spin–orbit coupling. They hold for this slab and coverage, and the slab's size wasn't varied for this case.", "These are differences between minima. No barrier was calculated, nor any decomposition of the ligands, and each gas is the one written molecule, though some would condense or form larger ones."], "doubts": ["Binding on this face changes with the number of layers. On the bare slab, split water is bound about 0.1 eV (6%) more weakly than with five or six."], "values": [{"quantity": "energy to take up the last ligand from its acid", "definition": "[the surface with 2 HCOO on its Sn atom and 2 F fewer] + HCOOH → [the surface with 3 HCOO on its Sn atom and 3 F fewer] + HF", "eV": {"r²SCAN+rVV10": 0.46, "HSE06-D3(BJ)": 0.7, "rev-vdW-DF2": 0.43, "RPBE": 1.25, "ωB97M-V": 0.5}, "agreement": "The 4 methods with dispersion agree on the sign, and span 0.27 eV, or 59% of r²SCAN+rVV10's value. RPBE, without dispersion, has the same sign as r²SCAN+rVV10."}, {"quantity": "energy for the atom to leave with its ligands", "definition": "[the surface with 3 HCOO on its Sn atom and 3 F fewer] → [the surface without its Sn atom and 4 F] + SnF(HCOO)₃", "eV": {"r²SCAN+rVV10": 4.29, "HSE06-D3(BJ)": 4.04, "rev-vdW-DF2": 3.25, "RPBE": 0.5, "ωB97M-V": 4.42}, "agreement": "The 4 methods with dispersion agree on the sign, and span 1.17 eV, or 27% of r²SCAN+rVV10's value. RPBE, without dispersion, has the same sign as r²SCAN+rVV10."}, {"quantity": "energy for the atom to leave as its plain halide", "definition": "[the starting surface] → [the surface without its Sn atom and 4 F] + SnF₄", "eV": {"r²SCAN+rVV10": 5.96, "HSE06-D3(BJ)": 5.73, "rev-vdW-DF2": 4.69, "RPBE": 2.67, "ωB97M-V": 5.98}, "agreement": "The 4 methods with dispersion agree on the sign, and span 1.29 eV, or 22% of r²SCAN+rVV10's value. RPBE, without dispersion, has the same sign as r²SCAN+rVV10."}, {"quantity": "energy of the whole removal from this site", "definition": "[the starting surface] + 3 HCOOH → [the surface without its Sn atom and 4 F] + SnF(HCOO)₃ + 3 HF", "eV": {"r²SCAN+rVV10": 5.34, "HSE06-D3(BJ)": 5.32, "rev-vdW-DF2": 4.24, "RPBE": 2.76, "ωB97M-V": 5.49}, "agreement": "The 4 methods with dispersion agree on the sign, and span 1.25 eV, or 23% of r²SCAN+rVV10's value. RPBE, without dispersion, has the same sign as r²SCAN+rVV10."}], "notes": ["In the search for the surface with 2 HCOO on its Sn atom and 2 F fewer, the learned potential met a form 3.19 eV below the given one, in which a ligand broke up or bonded to another atom than a metal's, and which DFT didn't calculate (DFT met a form 0.20 eV lower in which a ligand was no longer bonded to the reacting atom). That form was passed over, so the state may be metastable.", "With 2 HCOO, 2 of the surface's own O have changed site. That state's energy includes this, on which the methods can differ much.", "In the search for the surface with 3 HCOO on its Sn atom and 3 F fewer, the learned potential met a form 3.18 eV below its own lowest, in which a ligand broke up or bonded to another atom than a metal's, and which DFT didn't calculate. That form was passed over, so the state may be metastable."], "states": {"about": "All of these are r²SCAN+rVV10's, unless a key names another method. An atom's number is its place in the cell, and a bonded neighbour is any atom within about 1.3 times the sum of the covalent radii. A slab's gap and edges are those of the whole thin slab at its k-points, surface states and underside included, so they aren't the material's own. Where a molecule has no bound empty level, its LUMO is a state of its box. The dipole is the whole cell's, and is positive where its positive end is on top. Numbers differ from state to state. Positions are those of the reacting atom, its ligands and their bonded neighbours, or of the atoms around a vacancy, with the vacuum along +z.", "each": [{"state": "the starting surface", "formula": "Sn₄₈O₈₄F₂₄", "bonded_neighbours_Å": {"Sn139": "F151 1.90, O109 2.09, O123 2.09, O131 2.09, O127 2.09, O121 2.09"}, "bonds_that_tie_it_to_the_surface_Å": {"Sn139": [2.09, 2.09, 2.09, 2.09, 2.09]}, "bader_charges_e": {"Sn139": 2.65}, "gap_eV": {"r²SCAN+rVV10": 2.17, "HSE06-D3(BJ)": 3.29}, "band_edges_from_the_vacuum_eV": {"r²SCAN+rVV10": {"highest_filled": -9.93, "lowest_empty": -7.76}, "HSE06-D3(BJ)": {"highest_filled": -10.93, "lowest_empty": -7.64}}, "dipole_e_Å": -0.01, "positions_Å": "O109 7.16 0.92 16.07; O121 9.24 0.74 18.04; O123 6.62 -1.09 18.04; O127 5.08 1.10 18.04; O131 7.70 2.94 18.04; Sn139 7.16 0.92 18.15; F151 7.16 0.92 20.05"}, {"state": "the surface with 2 HCOO on its Sn atom and 2 F fewer", "formula": "Sn₄₈C₂H₂O₈₈F₂₂", "other_starts_relaxed_by_dft_lie_higher_by_eV": [0.11, 0.24], "bonded_neighbours_Å": {"Sn139": "F149 1.90, O123 2.05, O127 2.10, O131 2.10, O161 2.11, O155 2.11"}, "bonds_that_tie_it_to_the_surface_Å": {"Sn139": [2.05, 2.1, 2.1]}, "ligands'_bonds_to_metal_atoms_Å": ["HCOO: O155–Sn139 2.11, O157–Sn144 2.09", "HCOO: O159–Sn140 2.09, O161–Sn139 2.11"], "rise_from_its_starting_place_Å": 1.41, "bader_charges_e": {"Sn139": 2.65, "O155": -1.24, "O157": -1.25, "O159": -1.25, "O161": -1.24, "sum over the ligands": -1.26}, "gap_eV": {"r²SCAN+rVV10": 1.87, "HSE06-D3(BJ)": 2.93}, "dipole_e_Å": 1.39}, {"state": "the surface with 3 HCOO on its Sn atom and 3 F fewer", "formula": "Sn₄₈C₃H₃O₉₀F₂₁", "other_starts_relaxed_by_dft_lie_higher_by_eV": [0.0, 0.06], "bonded_neighbours_Å": {"Sn139": "O131 2.12, O127 2.16, O123 2.18, O121 2.18, O154 2.19, O164 2.21, O158 2.26"}, "bonds_that_tie_it_to_the_surface_Å": {"Sn139": [2.12, 2.16, 2.18, 2.18]}, "ligands'_bonds_to_metal_atoms_Å": ["HCOO: O154–Sn139 2.19, O156–Sn136 2.22", "HCOO: O158–Sn139 2.26, O160–Sn144 2.07", "HCOO: O162–Sn140 2.08, O164–Sn139 2.21"], "rise_from_its_starting_place_Å": 0.79, "bader_charges_e": {"Sn139": 2.6, "O154": -1.25, "O156": -1.21, "O158": -1.23, "O160": -1.23, "O162": -1.23, "O164": -1.22, "sum over the ligands": -1.87}, "gap_eV": {"r²SCAN+rVV10": 1.91, "HSE06-D3(BJ)": 2.97}, "band_edges_from_the_vacuum_eV": {"r²SCAN+rVV10": {"highest_filled": -7.67, "lowest_empty": -5.76}, "HSE06-D3(BJ)": {"highest_filled": -8.58, "lowest_empty": -5.61}}, "dipole_e_Å": 1.45, "positions_Å": "O121 9.19 0.70 18.15; O123 6.67 -1.03 18.08; O127 5.13 1.10 18.23; O131 7.71 2.84 18.28; Sn136 6.57 4.55 18.30; Sn139 7.17 0.91 18.94; Sn140 4.58 -0.88 18.06; Sn144 9.77 2.71 18.06; O154 6.18 2.03 20.55; C155 6.40 3.16 21.05; O156 6.77 4.21 20.48; H157 6.24 3.24 22.14; O158 8.59 1.12 20.69; C159 9.52 1.92 20.91; O160 10.04 2.75 20.11; H161 9.95 1.92 21.92; O162 4.56 -1.08 20.13; C163 5.59 -0.99 20.87; O164 6.68 -0.46 20.61; H165 5.48 -1.44 21.87"}, {"state": "HCOOH", "formula": "CH₂O₂", "bonded_neighbours_Å": {"H1": "O2 0.97"}, "bader_charges_e": {"H1": 0.59, "O4": -1.21}}, {"state": "HF", "formula": "HF", "bonded_neighbours_Å": {"H1": "F2 0.92"}, "bader_charges_e": {"H1": 0.72, "F2": -0.72}}, {"state": "the surface without its Sn atom and 4 F", "formula": "Sn₄₇O₈₄F₂₀", "other_starts_relaxed_by_dft_lie_higher_by_eV": [0.21, 0.46], "bonded_neighbours_Å": {"O109": "Sn85 1.97, Sn90 1.98", "O121": "Sn135 1.94, Sn143 1.95", "O131": "Sn136 1.94, Sn143 1.95", "O123": "Sn139 1.95, Sn133 1.95", "O127": "Sn139 1.95, Sn134 1.95", "Sn139": "O123 1.95, O127 1.95, O110 2.01, O126 2.16, O129 2.16", "Sn143": "O131 1.95, O121 1.95, O111 2.01, O122 2.11, O132 2.11", "Sn133": "O123 1.95, O128 2.04, O117 2.05, O115 2.06, F144 2.09, F149 2.15"}, "gap_eV": {"r²SCAN+rVV10": 1.68, "HSE06-D3(BJ)": 2.74}, "dipole_e_Å": 1.01, "positions_Å": "O109 7.17 0.92 16.01; O121 9.44 0.78 18.42; O123 6.51 -1.29 18.44; O127 4.86 1.07 18.44; O131 7.81 3.11 18.42; Sn133 7.75 -2.73 18.02; Sn139 4.66 -0.83 18.03; Sn143 9.67 2.67 18.02"}, {"state": "SnF(HCOO)₃", "formula": "SnC₃H₃O₆F", "bonded_neighbours_Å": {"Sn1": "F2 1.90, O11 2.16, O3 2.16, O7 2.16, O13 2.20, O9 2.24, O5 2.24, C12 2.51, C8 2.54, C4 2.54"}, "bader_charges_e": {"Sn1": 2.57, "F2": -0.71, "O3": -1.21, "O5": -1.22, "O7": -1.21, "O9": -1.22, "O11": -1.21, "O13": -1.2}, "homo_lumo_gap_eV": {"r²SCAN+rVV10": 5.81, "HSE06-D3(BJ)": 6.99}, "positions_Å": "Sn1 8.74 8.75 9.03; F2 10.15 7.46 9.09; O3 7.54 7.98 10.66; C4 6.96 7.15 9.89; O5 7.26 7.11 8.67; H6 6.21 6.48 10.30; O7 9.44 10.06 10.59; C8 10.19 10.69 9.79; O9 10.22 10.36 8.58; H10 10.81 11.51 10.15; O11 7.22 10.12 8.36; C12 7.49 9.84 7.15; O13 8.39 9.01 6.88; H14 6.92 10.33 6.35"}, {"state": "SnF₄", "formula": "SnF₄", "bonded_neighbours_Å": {"Sn1": "F5 1.88, F4 1.88, F2 1.88, F3 1.88"}, "bader_charges_e": {"Sn1": 2.72, "F5": -0.68}}]}, "run_times": ["r²SCAN+rVV10 relaxation in our DFT code, with the learned potential PET-MAD choosing the steps, 14 runs (151 to 165 atoms): 72 to 733 s each on 16 vCPUs (AMD EPYC, AMD EPYC 9755, Intel Xeon).", "r²SCAN+rVV10 single point in our DFT code, with a search for lower electronic states, 14 runs (151 to 165 atoms): 98 to 562 s each on 16 vCPUs (AMD EPYC, AMD EPYC 9755, Intel Xeon, Intel Xeon Platinum 8488C).", "search for low forms with the learned potential PET-MAD and D3(BJ), 9 runs (151 to 165 atoms): 1,681 to 5,797 s each on 16 vCPUs (AMD EPYC, Intel Xeon).", "search for low forms with the learned potential PET-MAD and D3(BJ) (156 atoms): 2,001 s on 32 vCPUs (Intel Xeon).", "rev-vdW-DF2 single point in our DFT code, with a search for lower electronic states, 5 runs (151 to 165 atoms): 67 to 243 s each on 16 vCPUs (AMD EPYC, AMD EPYC 9755, Intel Xeon).", "RPBE single point in our DFT code, with a search for lower electronic states, 5 runs (151 to 165 atoms): 55 to 187 s each on 16 vCPUs (AMD EPYC, AMD EPYC 9755, Intel Xeon).", "HSE06-D3(BJ) single point in our DFT code, with a search for lower electronic states (156 atoms): 15 s on one H200.", "ωB97M-V single point in our DFT code, with a search for lower electronic states (156 atoms): 35 s on one H200.", "HSE06-D3(BJ) single point in our DFT code, with a search for lower electronic states, 2 runs (162 to 165 atoms): 21 s each on one H100.", "ωB97M-V single point in our DFT code, with a search for lower electronic states, 2 runs (162 to 165 atoms): 49 s each on one H100.", "search for a molecule's low forms with the learned potential OrbMol-v2, 4 runs (2 to 14 atoms): 11 to 34 s each on 8 vCPUs (AMD EPYC).", "r²SCAN+rVV10 relaxation of a molecule in our DFT code, with the learned potential OrbMol-v2 choosing the steps, 4 runs (2 to 14 atoms): 12 to 81 s each on 16 vCPUs (AMD EPYC, Intel Xeon).", "r²SCAN+rVV10 single point of a molecule in our DFT code, with a search for lower electronic states, 3 runs (2 to 5 atoms): 32 to 40 s each on 8 vCPUs (AMD EPYC).", "rev-vdW-DF2 single point of a molecule in our DFT code, with a search for lower electronic states, 3 runs (2 to 5 atoms): 18 to 21 s each on 8 vCPUs (AMD EPYC).", "RPBE single point of a molecule in our DFT code, with a search for lower electronic states, 3 runs (2 to 5 atoms): 9 to 13 s each on 8 vCPUs (AMD EPYC).", "HSE06-D3(BJ) single point of a molecule in our DFT code, with a search for lower electronic states, 2 runs (2 to 5 atoms): 19 to 28 s each on 8 vCPUs (AMD EPYC).", "ωB97M-V single point of a molecule in our DFT code, with a search for lower electronic states, 2 runs (2 to 5 atoms): 66 to 72 s each on 8 vCPUs (AMD EPYC).", "HSE06-D3(BJ) single point in our DFT code, with a search for lower electronic states, 2 runs (151 atoms): 732 to 964 s each on 16 vCPUs (AMD EPYC, Intel Xeon).", "ωB97M-V single point in our DFT code, with a search for lower electronic states, 2 runs (151 atoms): 1,204 to 1,850 s each on 16 vCPUs (AMD EPYC, Intel Xeon).", "r²SCAN+rVV10 single point of a molecule in our DFT code, with a search for lower electronic states (14 atoms): 61 s on 16 vCPUs (Intel Xeon).", "rev-vdW-DF2 single point of a molecule in our DFT code, with a search for lower electronic states (14 atoms): 56 s on 16 vCPUs (Intel Xeon).", "RPBE single point of a molecule in our DFT code, with a search for lower electronic states (14 atoms): 32 s on 16 vCPUs (Intel Xeon).", "HSE06-D3(BJ) single point of a molecule in our DFT code, with a search for lower electronic states (14 atoms): 96 s on 16 vCPUs (Intel Xeon).", "ωB97M-V single point of a molecule in our DFT code, with a search for lower electronic states (14 atoms): 216 s on 16 vCPUs (AMD EPYC).", "HSE06-D3(BJ) single point of a molecule in our DFT code, with a search for lower electronic states (5 atoms): 10 s on one H200.", "ωB97M-V single point of a molecule in our DFT code, with a search for lower electronic states (5 atoms): 13 s on one H200."]}